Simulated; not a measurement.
{"formula": "Li4PtIrO6", "space_group": "C2", "property": "orbital make-up of the electronic states", "method": {"name": "r²SCAN, with Löwdin's projections of the states", "program": "our DFT code", "known_error": "In our tests on 61 crystals, our DFT code and VASP agreed within 0.05 eV on a centre and 1 point on a share nine times in ten, but another choice of orbitals often changes a share by 10 to 60% of itself, and typically moves a centre by 0.1 eV, or by 0.3 for an early metal's d and 0.7 for a metal's p."}, "notes": ["Our DFT code projects the states on free atoms' orbitals, made orthogonal by Löwdin's method, and our own script averages over energy, so counts and shares are approximate.", "A shell's centre is the mean energy of the middle 80% of its filled states, over all its element's atoms, and its marks are the means around their 10% and 90% points. Its count includes its share of the bonds, so a formally empty shell has one too.", "What a shell has below the lowest energy that is counted, as in the 2s bands of N, O and F, is left out, so its count can be short.", "Energies are from the valence-band top, and states are counted down to −12 eV. A shell may have gaps between its marks, so its centre is a mean and needn't be a level. Weight in a distant band can pull a mark far out, and the centre too.", "The shares of the highest filled and the lowest empty state are means over any states that are degenerate with them. Those within 0.3 eV can differ, since a flatter band nearby can outweigh that state.", "The rest of the states lies in shells that aren't named, such as most elements' outer s, or in no orbital, as between the atoms. Most metals' empty p shells aren't projected on, so their neighbours' counts and shares take in part of that weight.", "The remaining notes are on the crystal's structure and ground state.", "The ground state's two gaps alone don't show whether spin–orbit coupling has inverted the bands.", "With spin–orbit coupling a gap in r²SCAN is usually too narrow, unless the bands are inverted, so it needn't be nearer the real one than the gap without.", "The magnetic orders were compared without spin–orbit coupling, which is strong on Ir, and can change which is lowest.", "r²SCAN can choose the wrong magnetic order, or give one to a crystal that really has none."], "caution": "The crystal's structure or ground state is in some doubt; see the notes after the results.", "values": {"filled_shells": {"Pt 5d": {"electrons_per_atom": 7.7, "centre_eV": -4.31, "lower_mark_eV": -7.1, "upper_mark_eV": -1.1}, "Ir 5d": {"electrons_per_atom": 6.7, "centre_eV": -3.33, "lower_mark_eV": -7.0, "upper_mark_eV": -0.2}, "O 2p": {"electrons_per_atom": 5.0, "centre_eV": -4.16, "lower_mark_eV": -6.9, "upper_mark_eV": -1.3}}, "shares_within_0.3_eV_of_the_valence_band_top_percent": {"Ir 5d": 53, "O 2p": 38, "Pt 5d": 6, "the rest": 3}, "shares_within_0.3_eV_of_the_conduction_band_bottom_percent": {"Ir 5d": 61, "O 2p": 32, "Pt 5d": 5, "the rest": 3}, "shares_of_the_highest_filled_state_percent": {"Ir 5d": 49, "O 2p": 47, "Pt 5d": 3, "the rest": 1}, "shares_of_the_lowest_empty_state_percent": {"Ir 5d": 62, "O 2p": 31, "Pt 5d": 5, "the rest": 3}}, "structure": {"cell": {"a": 5.255, "b": 8.854, "c": 5.09, "beta": 110.52}, "sites": [["Li", "2a", 0, 0, 0], ["Li", "2a", 0, 0.3187, 0], ["Li", "2a", 0, 0.6686, 0], ["Li", "2b", 0, 0.1674, 0.5], ["Pt", "2b", 0, 0.497, 0.5], ["Ir", "2b", 0, 0.8308, 0.5], ["O", "4c", 0.2389, 0.6646, 0.7394], ["O", "4c", 0.2503, 0.8365, 0.2653], ["O", "4c", 0.2482, 0.4864, 0.2724]], "relaxed_in": "r²SCAN", "starting_structure": "a calculated one from the Open Quantum Materials Database"}, "ground_state": {"method": "r²SCAN", "program": "our DFT code", "energy_above_hull_meV_per_atom": 28, "magnetic_order": "antiferromagnetic"}, "notes_on_the_results": {"notes": ["These states are calculated without spin–orbit coupling, which would split Ir 5d and Pt 5d, and could mix or swap the make-up of the band edges.", "The remaining notes are on the crystal's structure and ground state.", "Without a U, the gap in r²SCAN of a compound with moments on an open d shell can be several times too narrow."]}, "run_times": {"this_property": ["Our DFT code, r²SCAN single point with density of states (24 atoms, 147 k-points, 1,014-point k-mesh for the density of states, spin-polarised): 3.0 min on 16 vCPUs (Intel Xeon)."]}}